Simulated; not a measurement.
{"molecule": "AlH(CF3)", "what": "The cross section and rate for the ionisation of hydrido(trifluoromethyl)aluminium by electrons, with its polarisability, in the gas", "formula": "CHAlF3", "ligands": {"CF3": "trifluoromethyl"}, "about": "Each species is calculated as one molecule in vacuum, in its lowest form found. Molecules are chosen to fill series, and some have never been made.", "series": ["The ions of MH(CF3), in the gas", "The ions of Al(CF3)X, in the gas", "The ions of AlHX, in the gas", "The ions of AlHₙ(CF3), in the gas", "The ions of AlH₂₋ₙ(CF3)ₙ, in the gas"], "method": {"structure": "The lowest form found of the neutral, a doublet, from starts that the learned potential OrbMol-v2 proposed. It was relaxed in ωB97X-D3(BJ), in PySCF.", "cross_section": "The binary-encounter-Bethe (BEB) model of Kim and Rudd (Phys. Rev. A 50, 3954), a formula with no fitted constant, on the binding and kinetic energies of Hartree–Fock orbitals from PySCF 2.15.1. Those are in def2-TZVP. The level with the largest share (96%) of the orbital that ωB97X-D3(BJ)'s ion lacks is moved to ωB97M-V's vertical ionisation energy, as is any that lies above that, and the others keep Hartree–Fock's energies, which are often too deep. The rates depend strongly on those levels, so they're rougher than the peak. It's the total over all the ions that a collision gives, but leaves out excitation followed by autoionisation. Orbitals of like energies are listed together. Atoms beyond Ne have that basis uncontracted, and SBKJC core potentials, after Huo and Kim (Chem. Phys. Lett. 319, 576). Ionisation from those cores is left out.", "on_G₀W₀'s_levels": "The same sum, on ωB97X-D3(BJ)'s orbitals in that basis, with their binding energies from PySCF's G₀W₀ (density-fitted, by analytic continuation), and with no level moved. Each estimates a band of the photoelectron spectrum, without spin–orbit coupling, though beyond about 20 eV a real band often breaks up into satellites. Levels that DFT puts deeper than 40 eV only keep DFT's energies, and are marked so. A level's make-up is Löwdin's, in the free atoms' orbitals. Each spin has levels of its own, which only roughly stand for the ion's multiplets.", "dipole_and_polarisability": "ωB97M-V without its VV10 term, in PySCF, with all electrons in x2c-TZVPPall and diffuse functions. The polarisability is the electronic part alone, from the dipole in small static fields."}, "checks_against_measurements": ["On 13 measured peak cross sections of main-group molecules (etchants, CO2 and halides of Si, Ga, Ge and Sn), BEB on Hartree–Fock's levels is off by a mean of 1.54 Å² (20.6%), and it misses the limits that were set beforehand (20% in values, 50% in their differences, and 85% of those with the right sign). Its mean signed error is -9.8%, and its largest is 3.71 Å². Its differences between related molecules are 38% off, and 10 of the 11 that are clearly not zero have the right sign. On those 13, BEB on G₀W₀'s levels is off by 22.7%, and misses the limits too. On 7 more (alcohols, oxides of nitrogen and C2H2), which are too few to judge, the two are off by 12.5% and 20.6%, or 16.1% and 19.5% with a rough value for SiMe4.", "The rates, and the cross sections away from the peak, aren't checked.", "On 240 measured photoelectron bands up to 20 eV, of 50 small closed-shell molecules with no metal (matched in order), G₀W₀ is off by a mean of 0.24 eV (1.6%) and at most 1.0 eV, which passes the limit of 3% that was set beforehand. On 58 measured first bands of closed shells, many with heavy atoms, G₀W₀ is off by a mean of 0.15 eV (1.3%) and at most 0.5 eV, which passes the limit of 3% that was set beforehand. Radicals' aren't checked.", "On 16 measured polarisabilities (of hydrides, halides, three metallocenes and OsO4), ωB97M-V is off by a mean of 0.31 Å³ (3.6%), which passes the limit of 6% that was set beforehand, as do its trends. It had no case like this one, so this counts as unchecked."], "vertical_ionisation_energy_eV": {"ωB97M-V": 8.46, "PBE0-D3(BJ)": 8.63, "r²SCAN-D4": 8.61, "B2GP-PLYP-D3(BJ)": 8.6, "CCSD(T)": 8.59}, "Hartree–Fock_orbitals_[binding_eV,kinetic_eV,electrons]": [[9.2, 14.6, 1, "moved to the ionisation energy"], [12.1, 37.6, 1], [12.7, 41.6, 1], [14.5, 30.6, 1], [15.5, 27.3, 1], [17.2, 94.1, 2], [17.6, 90.7, 4], [18.8, 84.6, 4], [21.5, 65.0, 2], [21.6, 73.8, 4], [25.7, 77.8, 2], [43.8, 105.5, 4], [46.2, 92.0, 2], [311.9, 436.5, 2], [716.2, 1013.4, 6]], "BEB_cross_section_Å²": {"10 eV": 0.236, "12 eV": 0.524, "15 eV": 1.06, "20 eV": 2.15, "30 eV": 4.36, "50 eV": 6.5, "70 eV": 7.24, "100 eV": 7.41, "200 eV": 6.4, "500 eV": 4.06, "1000 eV": 2.55}, "its_peak": {"eV": 92, "Å²": 7.42}, "BEB_rate_coefficient_for_Maxwellian_electrons_m³_per_s": {"kT = 2 eV": {"value": 2.7e-16, "with_the_methods'_highest_and_lowest_ionisation_energies": [2.4e-16, 2.7e-16]}, "kT = 3 eV": {"value": 1.7e-15, "with_the_methods'_highest_and_lowest_ionisation_energies": [1.5e-15, 1.7e-15]}, "kT = 5 eV": {"value": 9.1e-15, "with_the_methods'_highest_and_lowest_ionisation_energies": [8.7e-15, 9.1e-15]}, "kT = 10 eV": {"value": 4.5e-14, "with_the_methods'_highest_and_lowest_ionisation_energies": [4.5e-14, 4.5e-14]}}, "on_G₀W₀'s_levels": {"G₀W₀_levels_[binding_eV,kinetic_eV,electrons,make-up]": [[8.9, 17.1, 1, "51% Al 3p, 26% Al 3s"], [11.4, 48.4, 1, "30% F 2p, 21% H 1s"], [11.8, 49.2, 1, "32% F 2p, 22% H 1s"], [13.8, 27.6, 1, "35% H 1s, 34% Al 3s"], [14.5, 27.5, 1, "39% Al 3s, 33% H 1s"], [14.9, 96.1, 2, "100% F 2p"], [15.4, 90.7, 4, "97% F 2p"], [16.5, 85.0, 4, "99% F 2p"], [19.1, 55.3, 2, "56% F 2p, 31% C 2p"], [19.6, 76.9, 4, "76% F 2p"], [23.0, 81.5, 2, "56% F 2p, 22% C 2s"], [37.6, 106.0, 4, "84% F 2s"], [40.0, 90.4, 2, "69% F 2s"], [285.4, 435.9, 2, "100% C 1s", "DFT's"], [674.4, 1012.8, 6, "100% F 1s", "DFT's"]], "BEB_cross_section_Å²": {"10 eV": 0.139, "12 eV": 0.412, "15 eV": 0.987, "20 eV": 2.46, "30 eV": 5.07, "50 eV": 7.47, "70 eV": 8.28, "100 eV": 8.44, "200 eV": 7.25, "500 eV": 4.58, "1000 eV": 2.87}, "its_peak": {"eV": 91, "Å²": 8.46}, "BEB_rate_coefficient_for_Maxwellian_electrons_m³_per_s": {"kT = 2 eV": 2.2e-16, "kT = 3 eV": 1.5e-15, "kT = 5 eV": 9.6e-15, "kT = 10 eV": 5.1e-14}, "agreement": "Its first level, at 8.89 eV, is 5% above ωB97M-V's vertical ionisation energy. Its peak is 14% above that on Hartree–Fock's levels, and its rate at kT = 3 eV is 7% below theirs."}, "in_ωB97M-V": {"dipole_moment_D": 2.74, "mean_polarisability_Å³": 7.91}, "atoms_in_ωB97X-D3(BJ)_Å": "Al 0.000 0.000 0.000; H -1.537 0.372 -0.185; F 2.534 0.587 -1.292; C 1.212 0.867 -1.401; F 0.849 0.493 -2.660; F 1.109 2.225 -1.363", "run_times": ["ωB97X-D3(BJ) relaxations of a neutral species, with its vibrations, and its single points in four functionals and with spin–orbit coupling, and its ions at that structure, its Hartree–Fock orbitals and its dipole in small fields, in PySCF (6 atoms): 322 s on 4 vCPUs (Intel Xeon).", "ωB97X-D3(BJ) single points of a neutral and its cation, with the neutral's Hartree–Fock orbitals and G0W0 levels, in PySCF (6 atoms): 32 s on 4 vCPUs (Intel Xeon)."]}